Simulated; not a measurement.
{"formula": "FeTi3S6", "space_group": "P-31c", "property": "phonon spectrum", "method": {"name": "harmonic phonons by finite displacements in r²SCAN", "program": "The DFT code for the forces and phonopy 4.13 for the interpolation, with our own scripts for the force constants and sums", "known_error": "In our tests on crystals that r²SCAN makes magnetic metals, the highest optical frequency at Γ, without any longitudinal shift, was typically 4% from the measured one and at worst 19% (12 crystals), but it gave a stable ferromagnet (hcp Co) a large imaginary mode in two programs."}, "notes": ["The force constants are from frozen waves at 6 distinct wavevectors, on a superlattice that is at least 12 Å across.", "The k-mesh stands for a supercell 43 Å across, and not the 48 or more that we aim at in a metal, to keep within our limits on one calculation's memory and time.", "Its magnetic state has less symmetry than its space group, as has any distortion that comes with it, which can split modes, and where it makes two kinds of one named point, the softer is listed.", "The electrons are smeared by 0.15 eV, which weakens any anomaly that comes from the Fermi surface.", "The sums over the modes are given whether or not the crystal survives to each temperature, and leave out anharmonicity, thermal expansion, the electrons' part and the spins' part.", "The k-points can move a metal's low modes far: in our tests a denser mesh raised one by half in one metal, and made a large imaginary one real in another.", "An instability that the Fermi surface causes between the calculated wavevectors could be missed, as could a weak one to a uniform strain.", "The Debye temperature is that of a Debye spectrum with the same mean frequency, and can lie far from the usual one, which rests on the sound waves.", "The dispersion's lines are in the reciprocal axes of the conventional cell, and run from Γ up to the wave that doubles the primitive cell. A point with * is interpolated, which is least sure for the lowest branches, and can make a real mode imaginary. The moments make some equivalent directions unlike. Each line is only one of those, and its indices don't say which.", "The remaining notes are on the crystal's structure and ground state.", "A real form can lie above another if it is made at high pressure or temperature. DFT can also misrank two forms, as r²SCAN puts rutile above anatase, and hcp Co above bcc.", "r²SCAN can give a metal moments that are too large, or that the real one lacks, and can choose the wrong order."], "caution": "Some of these results are doubtful; see the notes after them.", "values": {"has_imaginary_modes": false, "highest_frequency_cm-1": 375, "optical_frequencies_at_gamma_cm-1": [44, 46, 84, 85, 116, 117, 117, 121, 123, 128, 140, 140, 148, 156, 164, 166, 167, 180, 183, 199, 203, 205, 207, 218, 219, 222, 222, 230, 236, 241, 242, 242, 247, 264, 270, 273, 274, 287, 293, 294, 297, 298, 306, 308, 310, 312, 319, 326, 331, 332, 335, 337, 337, 351, 351, 365, 375], "frequencies_at_zone_boundary_cm-1": {"A": [42, 42, 52, 52, 60, 60, 86, 86, 114, 114, 128, 128, 132, 132, 138, 138, 163, 163, 173, 173, 174, 174, 205, 205, 208, 208, 214, 214, 228, 228, 234, 234, 236, 236, 245, 245, 264, 264, 275, 275, 288, 288, 300, 300, 303, 303, 310, 310, 317, 317, 327, 327, 333, 333, 337, 337, 353, 353, 370, 370], "M": [42, 45, 85, 96, 99, 108, 109, 110, 111, 118, 121, 127, 130, 140, 142, 145, 148, 152, 166, 170, 177, 193, 196, 199, 208, 208, 211, 214, 219, 230, 234, 236, 237, 240, 250, 253, 253, 264, 277, 294, 298, 298, 300, 302, 309, 310, 316, 317, 318, 320, 321, 321, 323, 326, 345, 349, 351, 351, 353, 362], "L": [42, 42, 92, 92, 96, 96, 110, 110, 112, 112, 129, 129, 135, 135, 147, 147, 156, 156, 167, 167, 180, 180, 197, 197, 206, 206, 213, 213, 223, 223, 233, 233, 242, 242, 250, 250, 261, 261, 285, 285, 300, 300, 304, 304, 306, 306, 313, 313, 316, 316, 322, 322, 337, 337, 342, 342, 352, 352, 354, 354]}, "dispersion_cm-1": {"(ζ, 0, 0)": {"ζ = 0": [0, 0, 0, 44, 46, 84, 85, 116, 117, 117, 121, 123, 128, 140, 140, 148, 156, 164, 166, 167, 180, 183, 199, 203, 205, 207, 218, 219, 222, 222, 230, 236, 241, 242, 242, 247, 264, 270, 273, 274, 287, 293, 294, 297, 298, 306, 308, 310, 312, 319, 326, 331, 332, 335, 337, 337, 351, 351, 365, 375], "ζ = 1/4*": [39, 51, 59, 63, 89, 92, 99, 102, 110, 115, 125, 129, 133, 138, 145, 145, 151, 161, 166, 175, 179, 185, 199, 203, 206, 209, 213, 217, 221, 224, 229, 237, 240, 241, 245, 251, 261, 265, 269, 279, 292, 294, 296, 304, 304, 307, 311, 313, 317, 322, 325, 328, 333, 335, 339, 344, 350, 351, 357, 363], "ζ = 1/2": [47, 59, 85, 93, 95, 104, 104, 110, 112, 121, 125, 129, 135, 137, 144, 145, 148, 160, 170, 170, 173, 190, 197, 197, 207, 209, 216, 220, 221, 222, 226, 236, 241, 245, 246, 253, 258, 264, 272, 284, 291, 298, 300, 303, 311, 311, 316, 318, 319, 322, 325, 326, 331, 331, 336, 347, 351, 351, 354, 357]}, "(ζ, ζ, 0)": {"ζ = 0": [0, 0, 0, 44, 46, 84, 85, 116, 117, 117, 121, 123, 128, 140, 140, 148, 156, 164, 166, 167, 180, 183, 199, 203, 205, 207, 218, 219, 222, 222, 230, 236, 241, 242, 242, 247, 264, 270, 273, 274, 287, 293, 294, 297, 298, 306, 308, 310, 312, 319, 326, 331, 332, 335, 337, 337, 351, 351, 365, 375], "ζ = 1/3*": [49, 55, 90, 96, 101, 105, 106, 113, 117, 119, 123, 130, 131, 132, 140, 144, 150, 153, 170, 175, 184, 192, 199, 199, 204, 205, 212, 213, 222, 226, 227, 233, 244, 248, 249, 250, 262, 269, 271, 283, 292, 297, 301, 303, 310, 311, 314, 316, 320, 320, 323, 327, 328, 331, 337, 345, 345, 356, 357, 361], "ζ = 1/2": [47, 59, 85, 93, 95, 104, 104, 110, 112, 121, 125, 129, 135, 137, 144, 145, 148, 160, 170, 170, 173, 190, 197, 197, 207, 209, 216, 220, 221, 222, 226, 236, 241, 245, 246, 253, 258, 264, 272, 284, 291, 298, 300, 303, 311, 311, 316, 318, 319, 322, 325, 326, 331, 331, 336, 347, 351, 351, 354, 357]}, "(0, 0, ζ)": {"ζ = 0": [0, 0, 0, 44, 46, 84, 85, 116, 117, 117, 121, 123, 128, 140, 140, 148, 156, 164, 166, 167, 180, 183, 199, 203, 205, 207, 218, 219, 222, 222, 230, 236, 241, 242, 242, 247, 264, 270, 273, 274, 287, 293, 294, 297, 298, 306, 308, 310, 312, 319, 326, 331, 332, 335, 337, 337, 351, 351, 365, 375], "ζ = 1/4*": [27, 28, 45, 45, 46, 75, 77, 111, 115, 116, 125, 125, 129, 139, 139, 140, 158, 166, 168, 168, 178, 180, 201, 205, 207, 207, 213, 218, 224, 226, 232, 234, 239, 239, 244, 246, 264, 267, 274, 275, 287, 291, 298, 298, 299, 306, 309, 310, 314, 319, 326, 329, 331, 336, 336, 337, 352, 353, 366, 374], "ζ = 1/2": [42, 42, 52, 52, 60, 60, 86, 86, 114, 114, 128, 128, 132, 132, 138, 138, 163, 163, 173, 173, 174, 174, 205, 205, 208, 208, 214, 214, 228, 228, 234, 234, 236, 236, 245, 245, 264, 264, 275, 275, 288, 288, 300, 300, 303, 303, 310, 310, 317, 317, 327, 327, 333, 333, 337, 337, 353, 353, 370, 370]}}, "density_of_states": {"bin_width_cm-1": 20, "percent_of_modes": [0, 0, 4, 1, 4, 7, 7, 6, 6, 4, 8, 7, 7, 5, 5, 11, 9, 8, 1]}, "mean_frequency_cm-1": 223, "mean_frequency_by_element_cm-1": {"Fe": 114, "Ti": 197, "S": 255}, "debye_temperature_of_the_mean_frequency_K": 428, "widest_gap_cm-1": 0, "zero_point_energy_meV_per_atom": 41.5, "vibrational_free_energy_meV_per_atom": {"50 K": 41, "100 K": 39, "200 K": 25, "298 K": 2, "600 K": -112, "1000 K": -320}, "vibrational_entropy_J_per_K_mol_atoms": {"50 K": 2.0, "100 K": 7.4, "200 K": 18.6, "298 K": 27.1, "600 K": 43.6, "1000 K": 56.1}, "isochoric_heat_capacity_J_per_K_mol_atoms": {"50 K": 4.3, "100 K": 11.9, "200 K": 19.8, "298 K": 22.4, "600 K": 24.3, "1000 K": 24.7}, "isochoric_specific_heat_at_298_K_J_per_g_K": 0.571, "mean_on_site_force_constant_N_per_m": {"Fe": 56, "Ti": 130, "S": 133}, "rms_displacement_along_one_axis_at_298_K_Å": {"Fe": 0.148, "Ti": 0.09, "S": 0.084}, "rms_displacement_along_one_axis_at_0_K_Å": {"Fe": 0.059, "Ti": 0.047, "S": 0.049}, "rms_displacement_by_axis_at_298_K_Å": {"Fe": {"c": 0.101, "perpendicular to c": 0.166}, "Ti": {"c": 0.08, "perpendicular to c": 0.095}, "S": {"c": 0.086, "perpendicular to c": 0.082}}}, "structure": {"cell": {"a": 6.029, "c": 11.458}, "sites": [["Fe", "2b", 0, 0, 0], ["Ti", "2c", "1/3", "2/3", 0.25], ["Ti", "4f", "1/3", "2/3", 0.4986], ["S", "12i", 0.0051, 0.3383, 0.1235]], "relaxed_in": "r²SCAN", "starting_structure": "a calculated one from the Materials Project"}, "ground_state": {"method": "r²SCAN", "program": "dft", "energy_above_hull_meV_per_atom": 52, "magnetic_order": "antiferromagnetic"}, "notes_on_the_results": {"notes": ["The zone's boundary is listed only where a wave doubles the cell. The softest mode there has 57% of its kinetic energy on Fe, 24% on S and 19% on Ti, and moves the atoms mostly perpendicular to c. Fe moves furthest.", "The spectrum has no gap wider than 6 cm⁻¹.", "It's calculated as a metal, without LO–TO splitting, so if the real crystal has a gap, the top of each band of modes may be too low.", "The forces are those of its calculated antiferromagnetic order at 0 K.", "The remaining notes are on the crystal's structure and ground state.", "The crystal lies 52 meV per atom above another structure of this formula, one from the Materials Project in space group R-3.", "A distortion to a lower symmetry strains the crystal by up to 0.7% and shifts atoms by up to 0.07 Å, which is averaged out in the structure that is given.", "The ground state's bands, in r²SCAN, touch or overlap only slightly, and that functional can close a real gap."]}, "run_times": {"this_property": ["r²SCAN single point, 145 runs (spin-polarised): from 59 s (20 atoms, 192 k-points) to 5.7 min (40 atoms, 96 k-points) on 16 vCPUs, summing to 7.1 h.", "phonopy, phonon spectrum and thermal properties from given force constants (20 atoms): 2 s on 4 vCPUs (AMD EPYC).", "phonopy, phonon density of states from given force constants (20 atoms): 2 s on 4 vCPUs (AMD EPYC).", "phonopy, phonon dispersion from given force constants (20 atoms): 2 s on 4 vCPUs (AMD EPYC).", "Together these used 114 vCPU-hours."]}}